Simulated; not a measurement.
{"formula": "TiNi", "space_group": "Pm-3m", "property": "Bader charges", "method": {"name": "r²SCAN, with Bader's analysis of the density", "program": "our DFT code", "known_error": "In our tests on over 100 crystals, our DFT code's and VASP's mean charges of an element differed by 0.01 e in the median, and by about 0.3 e at most, in perchlorates, where our DFT code's match a calculation with all the electrons."}, "notes": ["A Bader charge is not an oxidation state: in a salt it's usually smaller, and in an alloy it also counts how the atoms share the space.", "Our own script averages the atoms' charges, and gives any maximum of the density on a bond between two like atoms of a non-metal or metalloid to those atoms.", "Electrons between the atoms, as in an electride, count as an atom's unless the density has a maximum there."], "caution": "The crystal's structure or ground state is in some doubt; see the notes after the results.", "values": {"mean_charges_e": {"Ti": 1.33, "Ni": -1.33}, "mean_basin_volumes_Å3": {"Ti": 10.1, "Ni": 16.6}}, "structure": {"cell": {"a": 2.988}, "sites": [["Ti", "1a", 0, 0, 0], ["Ni", "1b", 0.5, 0.5, 0.5]], "relaxed_in": "r²SCAN", "starting_structure": "a calculated one from the Materials Project"}, "ground_state": {"method": "r²SCAN", "program": "our DFT code", "energy_above_hull_meV_per_atom": 71, "magnetic_order": "none"}, "notes_on_the_results": {"notes": ["The remaining notes are on the crystal's structure and ground state.", "The crystal lies 71 meV per atom above another structure of this formula, one from the Materials Project in space group P2_1/m."]}, "run_times": {"this_property": ["Our DFT code, r²SCAN single point with Bader charges (2 atoms, 8,788 k-points): 5 s on 4 vCPUs (AMD EPYC)."]}}